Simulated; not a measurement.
{"series": "On amorphous AlF₃, one Al atom takes 2 of an anionic ligand in exchange for the surface's halide", "what_changes": "the ligand", "about": "These values are gathered from the members' own records, and the series may have further members that aren't given here. A pair of members is compared in the methods that have both. The methods disagree on it if two put it in opposite orders, each by more than any stated margin, and it's otherwise too close to tell if one is within that margin. Signs are counted likewise. A percentage is null where the mean size is within the margin. Agreement between methods doesn't show that they're right.", "quantities": [{"quantity": "the energy to take up the last ligand from its acid, in eV", "methods_and_checks": ["A model of a step in thermal atomic layer etching. Materials and reagents are varied systematically, so this pair needn't be a known or workable etch. Each value is the energy of its equation's right side less the left, so a large positive one is a very unfavourable step. What isn't in square brackets is a gas. Each gas is the one written molecule, though some would condense or form dimers, as those of Al and Ga do strongly. Plane-wave PAW DFT, with no zero-point terms. Learned potentials proposed the structures, r²SCAN+rVV10 converged them, and any other method is a single point on those. RPBE has no dispersion term, so can put a state that dispersion binds, as it does a large adsorbed molecule, far too high. This sort missed our check against the temperatures at which chlorosilanes and TiCl₄ begin to etch fluoride powders, which tests only an order. Over 17 cases, the energy of an atom's whole removal from one flat face in r²SCAN+rVV10 put 28 of 38 like pairs (74%) in the measured order, where the mark was 75% and chance gives 50%. Those cases rest on seven slabs, and no other ligand or sort of surface was tested. With two or more ligands on the atom, one search alone can miss a far lower form. "], "members": [{"member": "Br", "note": "[Al with 1 Br] + HBr → [Al with 2 Br] + HF. Its own record lists a doubt.", "r²SCAN+rVV10": 0.53, "HSE06-D3(BJ)": 0.31, "rev-vdW-DF2": 0.48, "RPBE": 0.55, "ωB97M-V": 0.47}, {"member": "CH₃", "note": "[Al with 1 CH₃] + CH₄ → [Al with 2 CH₃] + HF. By DFT, the surface with 2 CH₃ on its Al atom and 2 F fewer is metastable by about 0.3 eV. Its own record lists a doubt.", "r²SCAN+rVV10": 3.05, "HSE06-D3(BJ)": 2.86, "rev-vdW-DF2": 2.95, "RPBE": 3.14, "ωB97M-V": 2.97}, {"member": "Cl", "note": "[Al with 1 Cl] + HCl → [Al with 2 Cl] + HF. Its own record lists a doubt.", "r²SCAN+rVV10": 0.49, "HSE06-D3(BJ)": 0.33, "rev-vdW-DF2": 0.44, "RPBE": 0.5, "ωB97M-V": 0.44}, {"member": "C₂H₅", "note": "No reliable value was found."}, {"member": "H", "note": "[Al with 1 H] + H₂ → [Al with 2 H] + HF. Its own record lists a doubt.", "r²SCAN+rVV10": 2.29, "HSE06-D3(BJ)": 2.02, "rev-vdW-DF2": 2.08, "RPBE": 1.8, "ωB97M-V": 2.2}, {"member": "HCOO", "note": "[Al with 1 HCOO] + HCOOH → [Al with 2 HCOO] + HF. With 2 HCOO, 1 of the surface's own F has gone to a new site, and that state's energy includes this, on which the methods can differ much. Its own record lists a doubt.", "r²SCAN+rVV10": -0.62, "HSE06-D3(BJ)": -0.53, "rev-vdW-DF2": -0.45, "RPBE": 0.1, "ωB97M-V": -0.63}, {"member": "I", "note": "[Al with 1 I] + HI → [Al with 2 I] + HF. Its own record lists a doubt.", "r²SCAN+rVV10": 0.7, "HSE06-D3(BJ)": 0.39, "rev-vdW-DF2": 0.63, "RPBE": 0.73, "ωB97M-V": 0.62}, {"member": "Me₂amd", "note": "[Al with 1 Me₂amd] + H(Me₂amd) → [Al with 2 Me₂amd] + HF. With 2 Me₂amd, 1 of the surface's own F has gone to a new site, and that state's energy includes this, on which the methods can differ much. Me₂amd is N,N'-dimethylacetamidinate. Its own record lists a doubt.", "r²SCAN+rVV10": 0.0, "HSE06-D3(BJ)": -0.16, "rev-vdW-DF2": 0.01, "RPBE": 1.2, "ωB97M-V": -0.13}, {"member": "NMe₂", "note": "[Al with 1 NMe₂] + HNMe₂ → [Al with 2 NMe₂] + HF. With 2 NMe₂, 1 of the surface's own F has gone to a new site, and that state's energy includes this, on which the methods can differ much. NMe₂ is dimethylamide. Its own record lists a doubt.", "r²SCAN+rVV10": 0.71, "HSE06-D3(BJ)": 0.6, "rev-vdW-DF2": 0.71, "RPBE": 1.44, "ωB97M-V": 0.62}, {"member": "acac", "note": "[Al with 1 acac] + Hacac → [Al with 2 acac] + HF. With 2 acac, 1 of the surface's own F has gone to a new site, and that state's energy includes this, on which the methods can differ much. acac is acetylacetonate. Its own record lists a doubt.", "r²SCAN+rVV10": -0.58, "HSE06-D3(BJ)": -0.69, "rev-vdW-DF2": -0.49, "RPBE": 0.63, "ωB97M-V": -0.71}, {"member": "hfac", "note": "[Al with 1 hfac] + Hhfac → [Al with 2 hfac] + HF. hfac is hexafluoroacetylacetonate. Its own record lists a doubt.", "r²SCAN+rVV10": -0.25, "HSE06-D3(BJ)": -0.19, "rev-vdW-DF2": -0.11, "RPBE": 0.82, "ωB97M-V": -0.26}], "agreement": {"margin": 0.03, "all methods but RPBE": {"on_each_member's_sign": {"agree": 9, "disagree": 0, "too_close_to_tell": 1}, "on_each_pair's_order": {"agree": 41, "disagree": 1, "too_close_to_tell": 3}}, "all methods": {"on_each_member's_sign": {"agree": 6, "disagree": 4}, "on_each_pair's_order": {"agree": 33, "disagree": 9, "too_close_to_tell": 3}}, "HSE06-D3(BJ) against r²SCAN+rVV10": {"on_each_member's_sign": {"agree": 9, "disagree": 0, "too_close_to_tell": 1}, "on_each_pair's_order": {"agree": 41, "disagree": 1, "too_close_to_tell": 3}, "mean_difference": -0.138, "mean_absolute_difference_as_percent_of_the_mean_size": 18.2, "mean_absolute_difference_in_changes_between_members_as_percent_of_their_mean_size": 11.2}, "rev-vdW-DF2 against r²SCAN+rVV10": {"on_each_member's_sign": {"agree": 9, "disagree": 0, "too_close_to_tell": 1}, "on_each_pair's_order": {"agree": 43, "disagree": 1, "too_close_to_tell": 1}, "mean_difference": -0.007, "mean_absolute_difference_as_percent_of_the_mean_size": 9.7, "mean_absolute_difference_in_changes_between_members_as_percent_of_their_mean_size": 10.2}, "ωB97M-V against r²SCAN+rVV10": {"on_each_member's_sign": {"agree": 9, "disagree": 0, "too_close_to_tell": 1}, "on_each_pair's_order": {"agree": 42, "disagree": 1, "too_close_to_tell": 2}, "mean_difference": -0.073, "mean_absolute_difference_as_percent_of_the_mean_size": 7.9, "mean_absolute_difference_in_changes_between_members_as_percent_of_their_mean_size": 3.7}, "RPBE against r²SCAN+rVV10": {"on_each_member's_sign": {"agree": 6, "disagree": 3, "too_close_to_tell": 1}, "on_each_pair's_order": {"agree": 36, "disagree": 8, "too_close_to_tell": 1}, "mean_difference": 0.459, "mean_absolute_difference_as_percent_of_the_mean_size": 60.4, "mean_absolute_difference_in_changes_between_members_as_percent_of_their_mean_size": 52.6}}}, {"quantity": "the energy for the atom to leave with its ligands, in eV", "methods_and_checks": ["A model of a step in thermal atomic layer etching. Materials and reagents are varied systematically, so this pair needn't be a known or workable etch. Each value is the energy of its equation's right side less the left, so a large positive one is a very unfavourable step. What isn't in square brackets is a gas. Each gas is the one written molecule, though some would condense or form dimers, as those of Al and Ga do strongly. Plane-wave PAW DFT, with no zero-point terms. Learned potentials proposed the structures, r²SCAN+rVV10 converged them, and any other method is a single point on those. RPBE has no dispersion term, so can put a state that dispersion binds, as it does a large adsorbed molecule, far too high. This sort missed our check against the temperatures at which chlorosilanes and TiCl₄ begin to etch fluoride powders, which tests only an order. Over 17 cases, the energy of an atom's whole removal from one flat face in r²SCAN+rVV10 put 28 of 38 like pairs (74%) in the measured order, where the mark was 75% and chance gives 50%. Those cases rest on seven slabs, and no other ligand or sort of surface was tested. With two or more ligands on the atom, one search alone can miss a far lower form. "], "members": [{"member": "Br", "note": "[Al with 2 Br] → [vacancy] + AlFBr₂. Its own record lists a doubt.", "r²SCAN+rVV10": 3.94, "HSE06-D3(BJ)": 3.65, "rev-vdW-DF2": 3.33, "RPBE": 1.9, "ωB97M-V": 3.84}, {"member": "CH₃", "note": "[Al with 2 CH₃] → [vacancy] + AlF(CH₃)₂. By DFT, the surface with 2 CH₃ on its Al atom and 2 F fewer is metastable by about 0.3 eV. Its own record lists a doubt.", "r²SCAN+rVV10": 3.18, "HSE06-D3(BJ)": 2.81, "rev-vdW-DF2": 2.56, "RPBE": 1.03, "ωB97M-V": 3.04}, {"member": "Cl", "note": "[Al with 2 Cl] → [vacancy] + AlFCl₂. Its own record lists a doubt.", "r²SCAN+rVV10": 4.01, "HSE06-D3(BJ)": 3.68, "rev-vdW-DF2": 3.4, "RPBE": 2.01, "ωB97M-V": 3.89}, {"member": "C₂H₅", "note": "No reliable value was found."}, {"member": "H", "note": "[Al with 2 H] → [vacancy] + AlH₂F. Its own record lists a doubt.", "r²SCAN+rVV10": 3.76, "HSE06-D3(BJ)": 3.41, "rev-vdW-DF2": 3.23, "RPBE": 2.18, "ωB97M-V": 3.57}, {"member": "HCOO", "note": "[Al with 2 HCOO] → [vacancy] + AlF(HCOO)₂. With 2 HCOO, 1 of the surface's own F has gone to a new site, and that state's energy includes this, on which the methods can differ much. Its own record lists a doubt.", "r²SCAN+rVV10": 5.17, "HSE06-D3(BJ)": 4.71, "rev-vdW-DF2": 4.43, "RPBE": 2.57, "ωB97M-V": 5.04}, {"member": "I", "note": "[Al with 2 I] → [vacancy] + AlFI₂. Its own record lists a doubt.", "r²SCAN+rVV10": 3.82, "HSE06-D3(BJ)": 3.62, "rev-vdW-DF2": 3.24, "RPBE": 1.75, "ωB97M-V": 3.76}, {"member": "Me₂amd", "note": "[Al with 2 Me₂amd] → [vacancy] + AlF(Me₂amd)₂. With 2 Me₂amd, 1 of the surface's own F has gone to a new site, and that state's energy includes this, on which the methods can differ much. Its own record lists a doubt.", "r²SCAN+rVV10": 4.56, "HSE06-D3(BJ)": 4.21, "rev-vdW-DF2": 3.91, "RPBE": 1.33, "ωB97M-V": 4.58}, {"member": "NMe₂", "note": "[Al with 2 NMe₂] → [vacancy] + AlF(NMe₂)₂. With 2 NMe₂, 1 of the surface's own F has gone to a new site, and that state's energy includes this, on which the methods can differ much. Its own record lists a doubt.", "r²SCAN+rVV10": 4.73, "HSE06-D3(BJ)": 4.33, "rev-vdW-DF2": 3.97, "RPBE": 1.53, "ωB97M-V": 4.67}, {"member": "acac", "note": "[Al with 2 acac] → [vacancy] + AlF(acac)₂. With 2 acac, 1 of the surface's own F has gone to a new site, and that state's energy includes this, on which the methods can differ much. Its own record lists a doubt.", "r²SCAN+rVV10": 4.33, "HSE06-D3(BJ)": 3.98, "rev-vdW-DF2": 3.69, "RPBE": 1.21, "ωB97M-V": 4.3}, {"member": "hfac", "note": "[Al with 2 hfac] → [vacancy] + AlF(hfac)₂. Its own record lists a doubt.", "r²SCAN+rVV10": 3.97, "HSE06-D3(BJ)": 3.39, "rev-vdW-DF2": 3.23, "RPBE": 0.87, "ωB97M-V": 3.83}], "agreement": {"margin": 0.03, "all methods but RPBE": {"on_each_member's_sign": {"agree": 10, "disagree": 0}, "on_each_pair's_order": {"agree": 39, "disagree": 1, "too_close_to_tell": 5}}, "all methods": {"on_each_member's_sign": {"agree": 10, "disagree": 0}, "on_each_pair's_order": {"agree": 24, "disagree": 18, "too_close_to_tell": 3}}, "HSE06-D3(BJ) against r²SCAN+rVV10": {"on_each_member's_sign": {"agree": 10, "disagree": 0}, "on_each_pair's_order": {"agree": 40, "disagree": 1, "too_close_to_tell": 4}, "mean_difference": -0.368, "mean_absolute_difference_as_percent_of_the_mean_size": 8.9, "mean_absolute_difference_in_changes_between_members_as_percent_of_their_mean_size": 17.0}, "rev-vdW-DF2 against r²SCAN+rVV10": {"on_each_member's_sign": {"agree": 10, "disagree": 0}, "on_each_pair's_order": {"agree": 41, "disagree": 0, "too_close_to_tell": 4}, "mean_difference": -0.648, "mean_absolute_difference_as_percent_of_the_mean_size": 15.6, "mean_absolute_difference_in_changes_between_members_as_percent_of_their_mean_size": 13.4}, "ωB97M-V against r²SCAN+rVV10": {"on_each_member's_sign": {"agree": 10, "disagree": 0}, "on_each_pair's_order": {"agree": 44, "disagree": 0, "too_close_to_tell": 1}, "mean_difference": -0.095, "mean_absolute_difference_as_percent_of_the_mean_size": 2.4, "mean_absolute_difference_in_changes_between_members_as_percent_of_their_mean_size": 11.1}, "RPBE against r²SCAN+rVV10": {"on_each_member's_sign": {"agree": 10, "disagree": 0}, "on_each_pair's_order": {"agree": 26, "disagree": 18, "too_close_to_tell": 1}, "mean_difference": -2.51, "mean_absolute_difference_as_percent_of_the_mean_size": 60.5, "mean_absolute_difference_in_changes_between_members_as_percent_of_their_mean_size": 108.7}}}, {"quantity": "the energy of the whole removal from this site, in eV", "methods_and_checks": ["A model of a step in thermal atomic layer etching. Materials and reagents are varied systematically, so this pair needn't be a known or workable etch. Each value is the energy of its equation's right side less the left, so a large positive one is a very unfavourable step. What isn't in square brackets is a gas. Each gas is the one written molecule, though some would condense or form dimers, as those of Al and Ga do strongly. Plane-wave PAW DFT, with no zero-point terms. Learned potentials proposed the structures, r²SCAN+rVV10 converged them, and any other method is a single point on those. RPBE has no dispersion term, so can put a state that dispersion binds, as it does a large adsorbed molecule, far too high. This sort missed our check against the temperatures at which chlorosilanes and TiCl₄ begin to etch fluoride powders, which tests only an order. Over 17 cases, the energy of an atom's whole removal from one flat face in r²SCAN+rVV10 put 28 of 38 like pairs (74%) in the measured order, where the mark was 75% and chance gives 50%. Those cases rest on seven slabs, and no other ligand or sort of surface was tested. With two or more ligands on the atom, one search alone can miss a far lower form. "], "members": [{"member": "Br", "note": "[surface] + 2 HBr → [vacancy] + AlFBr₂ + 2 HF. Its own record lists a doubt.", "r²SCAN+rVV10": 4.83, "HSE06-D3(BJ)": 4.2, "rev-vdW-DF2": 4.18, "RPBE": 2.82, "ωB97M-V": 4.63}, {"member": "CH₃", "note": "[surface] + 2 CH₄ → [vacancy] + AlF(CH₃)₂ + 2 HF. Its own record lists a doubt.", "r²SCAN+rVV10": 8.19, "HSE06-D3(BJ)": 7.47, "rev-vdW-DF2": 7.32, "RPBE": 5.97, "ωB97M-V": 7.87}, {"member": "Cl", "note": "[surface] + 2 HCl → [vacancy] + AlFCl₂ + 2 HF. Its own record lists a doubt.", "r²SCAN+rVV10": 4.83, "HSE06-D3(BJ)": 4.24, "rev-vdW-DF2": 4.16, "RPBE": 2.83, "ωB97M-V": 4.63}, {"member": "C₂H₅", "note": "[surface] + 2 C₂H₆ → [vacancy] + AlF(C₂H₅)₂ + 2 HF. Its own record lists a doubt.", "r²SCAN+rVV10": 8.4, "HSE06-D3(BJ)": 7.67, "rev-vdW-DF2": 7.5, "RPBE": 6.22, "ωB97M-V": 8.08}, {"member": "H", "note": "[surface] + 2 H₂ → [vacancy] + AlH₂F + 2 HF. Its own record lists a doubt.", "r²SCAN+rVV10": 7.86, "HSE06-D3(BJ)": 7.04, "rev-vdW-DF2": 6.97, "RPBE": 5.52, "ωB97M-V": 7.46}, {"member": "HCOO", "note": "[surface] + 2 HCOOH → [vacancy] + AlF(HCOO)₂ + 2 HF. Its own record lists a doubt.", "r²SCAN+rVV10": 4.15, "HSE06-D3(BJ)": 3.71, "rev-vdW-DF2": 3.61, "RPBE": 2.54, "ωB97M-V": 3.98}, {"member": "I", "note": "[surface] + 2 HI → [vacancy] + AlFI₂ + 2 HF. Its own record lists a doubt.", "r²SCAN+rVV10": 5.03, "HSE06-D3(BJ)": 4.34, "rev-vdW-DF2": 4.37, "RPBE": 2.98, "ωB97M-V": 4.85}, {"member": "Me₂amd", "note": "[surface] + 2 H(Me₂amd) → [vacancy] + AlF(Me₂amd)₂ + 2 HF. Its own record lists a doubt.", "r²SCAN+rVV10": 4.59, "HSE06-D3(BJ)": 4.0, "rev-vdW-DF2": 3.93, "RPBE": 2.96, "ωB97M-V": 4.42}, {"member": "NMe₂", "note": "[surface] + 2 HNMe₂ → [vacancy] + AlF(NMe₂)₂ + 2 HF. Its own record lists a doubt.", "r²SCAN+rVV10": 6.4, "HSE06-D3(BJ)": 5.81, "rev-vdW-DF2": 5.6, "RPBE": 4.53, "ωB97M-V": 6.15}, {"member": "acac", "note": "[surface] + 2 Hacac → [vacancy] + AlF(acac)₂ + 2 HF. Its own record lists a doubt.", "r²SCAN+rVV10": 3.28, "HSE06-D3(BJ)": 2.83, "rev-vdW-DF2": 2.82, "RPBE": 1.91, "ωB97M-V": 3.02}, {"member": "hfac", "note": "[surface] + 2 Hhfac → [vacancy] + AlF(hfac)₂ + 2 HF. Its own record lists a doubt.", "r²SCAN+rVV10": 3.32, "HSE06-D3(BJ)": 2.89, "rev-vdW-DF2": 2.86, "RPBE": 1.97, "ωB97M-V": 3.12}], "agreement": {"margin": 0.03, "all methods but RPBE": {"on_each_member's_sign": {"agree": 11, "disagree": 0}, "on_each_pair's_order": {"agree": 54, "disagree": 0, "too_close_to_tell": 1}}, "all methods": {"on_each_member's_sign": {"agree": 11, "disagree": 0}, "on_each_pair's_order": {"agree": 51, "disagree": 2, "too_close_to_tell": 2}}, "HSE06-D3(BJ) against r²SCAN+rVV10": {"on_each_member's_sign": {"agree": 11, "disagree": 0}, "on_each_pair's_order": {"agree": 54, "disagree": 0, "too_close_to_tell": 1}, "mean_difference": -0.607, "mean_absolute_difference_as_percent_of_the_mean_size": 11.0, "mean_absolute_difference_in_changes_between_members_as_percent_of_their_mean_size": 6.9}, "rev-vdW-DF2 against r²SCAN+rVV10": {"on_each_member's_sign": {"agree": 11, "disagree": 0}, "on_each_pair's_order": {"agree": 54, "disagree": 0, "too_close_to_tell": 1}, "mean_difference": -0.687, "mean_absolute_difference_as_percent_of_the_mean_size": 12.4, "mean_absolute_difference_in_changes_between_members_as_percent_of_their_mean_size": 8.7}, "ωB97M-V against r²SCAN+rVV10": {"on_each_member's_sign": {"agree": 11, "disagree": 0}, "on_each_pair's_order": {"agree": 54, "disagree": 0, "too_close_to_tell": 1}, "mean_difference": -0.243, "mean_absolute_difference_as_percent_of_the_mean_size": 4.4, "mean_absolute_difference_in_changes_between_members_as_percent_of_their_mean_size": 3.9}, "RPBE against r²SCAN+rVV10": {"on_each_member's_sign": {"agree": 11, "disagree": 0}, "on_each_pair's_order": {"agree": 51, "disagree": 2, "too_close_to_tell": 2}, "mean_difference": -1.88, "mean_absolute_difference_as_percent_of_the_mean_size": 33.9, "mean_absolute_difference_in_changes_between_members_as_percent_of_their_mean_size": 18.4}}}]}